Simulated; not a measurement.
{"formula": "C18H14CuN8O8S2", "space_group": "P-1", "property": "orbital make-up of the electronic states", "method": {"name": "r²SCAN+rVV10, with Löwdin's projections of the states", "program": "our DFT code", "known_error": "In our tests on 61 crystals, our DFT code and VASP agreed within 0.05 eV on a centre and 1 point on a share nine times in ten, but another choice of orbitals often changes a share by 10 to 60% of itself, and typically moves a centre by 0.1 eV, or by 0.3 for an early metal's d and 0.7 for a metal's p."}, "notes": ["Our DFT code projects the states on free atoms' orbitals, made orthogonal by Löwdin's method, and our own script averages over energy, so counts and shares are approximate.", "A shell's centre is the mean energy of the middle 80% of its filled states, over all its element's atoms, and its marks are the means around their 10% and 90% points. Its count includes its share of the bonds, so a formally empty shell has one too.", "Energies are from the valence-band top, and states are counted down to −12 eV. A shell may have gaps between its marks, so its centre is a mean and needn't be a level. Weight in a distant band can pull a mark far out, and the centre too.", "The shares of the highest filled and the lowest empty state are means over any states that are degenerate with them. Those within 0.3 eV can differ, since a flatter band nearby can outweigh that state.", "The rest of the states lies in shells that aren't named, such as most elements' outer s, or in no orbital, as between the atoms. Most metals' empty p shells aren't projected on, so their neighbours' counts and shares take in part of that weight.", "The remaining notes are on the crystal's structure and ground state.", "r²SCAN binds monovalent Cu in oxides too weakly against divalent Cu and the metal, by about 0.1 eV for each Cu atom in our test against measurement. So it makes Cu₂O unstable against CuO and Cu, though the real one is stable.", "Without a U, the gap in r²SCAN+rVV10 of a compound with moments on an open d shell can be several times too narrow.", "r²SCAN+rVV10 can choose the wrong magnetic order, or give one to a crystal that really has none."], "caution": "Some of these results are doubtful; see the notes after them.", "structure": {"cell": {"a": 6.318, "b": 7.949, "c": 10.889, "alpha": 72.01, "beta": 85.49, "gamma": 83.35}, "sites": [["Cu", "1a", 0, 0, 0], ["C", "2i", 0.0832, 0.4719, 0.6945], ["C", "2i", 0.1067, 0.453, 0.354], ["C", "2i", 0.1079, 0.748, 0.5151], ["C", "2i", 0.1892, 0.3043, 0.0324], ["C", "2i", 0.3344, 0.0159, 0.7286], ["C", "2i", 0.3329, 0.3733, 0.09], ["C", "2i", 0.3488, 0.829, 0.1391], ["C", "2i", 0.3529, 0.0232, 0.1247], ["C", "2i", 0.4959, 0.0949, 0.1813], ["O", "2i", 0.1463, 0.0187, 0.7735], ["O", "2i", 0.1931, 0.7938, 0.0848], ["O", "2i", 0.3987, 0.0866, 0.6137], ["O", "2i", 0.489, 0.7194, 0.1976], ["N", "2i", 0.0918, 0.2968, 0.4537], ["N", "2i", 0.1587, 0.8901, 0.4206], ["N", "2i", 0.2018, 0.1308, 0.0509], ["N", "2i", 0.4854, 0.27, 0.163], ["H", "2i", 0.0509, 0.9434, 0.3495], ["H", "2i", 0.0653, 0.3853, 0.9714], ["H", "2i", 0.1186, 0.3479, 0.7684], ["H", "2i", 0.2181, 0.2212, 0.5082], ["H", "2i", 0.2605, 0.5025, 0.3227], ["H", "2i", 0.3177, 0.9094, 0.4033], ["H", "2i", 0.3228, 0.5148, 0.0777], ["S", "2i", 0.2877, 0.5964, 0.6136]], "relaxed_in": "r²SCAN+rVV10", "starting_structure": "a measured one from the Crystallography Open Database"}, "values": {"filled_shells": {"Cu 3d": {"electrons_per_atom": 9.2, "centre_eV": -2.29, "lower_mark_eV": -4.8, "upper_mark_eV": -0.8}, "C 2p": {"electrons_per_atom": 2.3, "centre_eV": -5.9, "lower_mark_eV": -9.8, "upper_mark_eV": -1.8}, "O 2p": {"electrons_per_atom": 4.7, "centre_eV": -3.63, "lower_mark_eV": -7.5, "upper_mark_eV": -1.2}, "N 2p": {"electrons_per_atom": 3.5, "centre_eV": -5.63, "lower_mark_eV": -10.0, "upper_mark_eV": -1.3}, "H 1s": {"electrons_per_atom": 0.6, "centre_eV": -7.37, "lower_mark_eV": -10.4, "upper_mark_eV": -4.7}, "S 3p": {"electrons_per_atom": 3.7, "centre_eV": -3.91, "lower_mark_eV": -8.1, "upper_mark_eV": -1.3}}, "shares_within_0.3_eV_of_the_valence_band_top_percent": {"C 2p": 33, "N 2p": 28, "O 2p": 14, "S 3p": 10, "Cu 3d": 10, "the rest": 4}, "shares_within_0.3_eV_of_the_conduction_band_bottom_percent": {"Cu 3d": 42, "N 2p": 20, "O 2p": 16, "C 2p": 15, "H 1s": 1, "the rest": 7}, "shares_of_the_highest_filled_state_percent": {"C 2p": 48, "N 2p": 34, "S 3p": 15, "O 2p": 1, "the rest": 2}, "shares_of_the_lowest_empty_state_percent": {"Cu 3d": 57, "O 2p": 18, "N 2p": 11, "C 2p": 4, "H 1s": 1, "the rest": 8}, "other_spins_edge_below_the_valence_band_top_eV": 0.0, "other_spins_edge_above_the_conduction_band_bottom_eV": 0.27, "top_and_bottom_have_opposite_spins": true}, "ground_state": {"method": "r²SCAN+rVV10", "program": "our DFT code", "energy_above_hull_meV_per_atom": 223, "magnetic_order": "ferromagnetic", "kind_of_order_is_decided_in_this_method": false}, "notes_on_the_results": {"notes": ["What a shell has below the lowest energy that is counted, as in the 2s bands of N, O and F, is left out, so its count can be short. That limit may run through a band here, so the marks and centres of N 2p and H 1s may depend on it.", "The remaining notes are on the crystal's structure and ground state.", "The magnetic order is undecided, since the lowest states are too close to rank with confidence."]}, "run_times": {"this_property": ["Our DFT code, r²SCAN+rVV10 single point with density of states (51 atoms, 48 k-points, 432-point k-mesh for the density of states, spin-polarised): 15 min on 16 vCPUs (Intel Xeon)."]}}